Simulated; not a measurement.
{"formula": "Ag2Ni2F7", "space_group": "Fd-3m", "property": "magnetic moments under pressure", "method": {"name": "r²SCAN+U (U = 2.4 eV on Ni), from cells of slightly less and more volume with the shape and atoms relaxed, at 0 K", "program": "dft", "known_error": "In our tests of r²SCAN on three strongly magnetic metals, the net moment's fall with pressure was within 12% of the measured one in two of them, but three times too small in YFe₂, and in 29 crystals whose d ln m/d ln V was 1 or more, another meta-GGA found no magnetic order in half, and typically differed by a factor of two in the rest."}, "notes": ["The remaining notes are on the crystal's structure and ground state.", "r²SCAN+U can choose the wrong magnetic order, or give one to a crystal that really has none."], "caution": "The crystal's structure or ground state is in some doubt; see the notes after the results.", "values": {"log_moment_slope_with_log_volume": 0.01, "hydrostatic_bulk_modulus_GPa": 104}, "structure": {"origin_choice": 2, "cell": {"a": 10.307}, "sites": [["Ag", "16c", 0, 0, 0], ["Ni", "16d", 0.5, 0.5, 0.5], ["F", "8a", 0.125, 0.125, 0.125], ["F", "48f", 0.4222, 0.125, 0.125]], "relaxed_in": "r²SCAN+U (U = 2.4 eV on Ni)", "starting_structure": "a calculated one from the Alexandria database"}, "ground_state": {"method": "r²SCAN+U", "program": "dft", "energy_above_hull_meV_per_atom": 1, "magnetic_order": "ferrimagnetic", "kind_of_order_is_decided_in_this_method": false}, "notes_on_the_results": {"notes": ["With 2% less and more volume (steps of 0.02 in ln V), and the shape and atoms relaxed, in the same magnetic order, the pressure changes by +2.18 and −1.98 GPa, which is a bulk modulus of 104 GPa.", "The integral of the spin density's size, which is 0.45 μB per atom, changes by −0.02% when squeezed and by +0.02% when stretched, so d ln m/d ln V is 0.01. The net moment doesn't change.", "The remaining notes are on the crystal's structure and ground state.", "The magnetic order is undecided, since the lowest states are too close to rank with confidence.", "The ground state's Fermi level lies about 0.2 eV below a gap of about 2.7 eV, with 2 holes between them for every 22 atoms.", "The crystal comes out as a metal with its U, which suits insulators: a U favours moments, and an order of charges or orbitals that would open a gap can be missed."]}, "run_times": {"this_property": ["r²SCAN+U relaxation in a fixed cell, 7 runs (22 atoms, 7×7×7 k-mesh, spin-polarised): from 32 s (4 steps) to 1.7 min (5 steps) on 16 vCPUs, summing to 8.2 min."]}}